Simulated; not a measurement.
{"material": "amorphous Ge₀.₉Be₀.₁O₁.₉ on 4H-SiC", "family": "amorphous insulators on GaN and silicon carbide", "design": {"channel": "4H-SiC", "host": "Ge", "guest": "Be", "share": 0.1, "nitrogen": 0}, "what": "one periodic stack of amorphous Ge₀.₉Be₀.₁O₁.₉ and 4H-SiC(0001), with two interfaces", "formula": "Be4C120Ge34H24O84Si120", "method": "Quenched from the melt with the learned potential PET-MAD, and partly relaxed in r²SCAN with the channel's inner planes held. The barriers use this stack's line-up, HSE06 edges for the channel, and dielectric-dependent PBE0 edges for the vibrating glass. The channel is two mirrored halves, whose backs are capped with hydrogen and face each other across a gap.", "check_against_measurements": {"summary": "Barriers for holes were compared with 18 photoemission values from three groups, mostly of simple oxides on GaN. A change of insulator within one group's values was 0.63 eV off, against 1.03 eV for predicting no change, but among the metal oxides alone it was hardly better than predicting no change. Barriers for electrons failed the same check (1.6 eV off, no better than no change), and oxynitrides, the interface's own dipole and the other properties are unchecked.", "properties": {"barrier for holes": {"bar": "missed, with an error in a change of 0.63 eV, where 0.5 was allowed and predicting no change gives 1.03", "least_change_taken_as_resolved": "0.65 eV"}}, "failed": {"barrier for electrons": "an error in a change of 1.63 eV, against a bar of 0.50 and 1.60 for predicting no change"}}, "known_limit": "Against 12 measured cases on GaN and SiC, ten of this method's conduction edges were within about 0.8 eV, as often high as low. MgO's was about 3 eV too low, and that of an oxide of Al and Ti 1.5 eV too high. So a change in the barrier for electrons between insulators was no better than predicting none.", "caveats": ["By our own rule, a cell is partly crystallised if its cations' strongest Bragg peak is over half a perfect crystal's. Glassy ones have 0.15 to 0.4 of it, and some lie between.", "The hybrid's gaps of these glasses can miss those of real films by about 2 eV either way. Silica's is 9.9 eV against a measured 8.9 (Afanas'ev and Stesmans, 2000), and MgO's barriers on GaN are 2.3 eV for holes and 0.1 for electrons, against a measured 1.2 and 2.8 (Supardan and colleagues, 2019)."], "quench_ps": 14.4, "partly_crystallised": false, "strongest_bragg_peak_of_the_cations": 0.251, "barriers_ev": {"electrons": 0.096, "holes": 3.516}, "r2scan_gap_at_one_k_point_ev": 1.953, "largest_force_left_ev_angstrom": 0.093, "structure_from_learned_potential": {"lattice_angstrom": [[9.228, 5.328, 0.0], [-9.228, 5.328, 0.0], [0.0, 0.0, 46.293]], "sites_fractional": [["Si", 0.9935, 0.5026, 0.5922], ["Si", 0.1669, 0.8317, 0.5922], ["Si", 0.9993, 0.0011, 0.5905], ["Si", 0.1687, 0.3381, 0.5899], ["Si", 0.3304, 0.6629, 0.5924], ["Si", 0.3296, 0.1655, 0.5914], ["Si", 0.5017, 0.4994, 0.5903], ["Si", 0.6652, 0.8408, 0.5937], ["Si", 0.5006, 0.9989, 0.5939], ["Si", 0.6703, 0.3395, 0.5929], ["Si", 0.8329, 0.6702, 0.5902], ["Si", 0.8399, 0.1709, 0.5919], ["C", 0.1654, 0.6653, 0.5787], ["C", 0.3345, 0.0001, 0.5793], ["C", 0.1657, 0.1687, 0.5776], ["C", 0.3355, 0.5016, 0.5774], ["C", 0.4967, 0.8324, 0.5792], ["C", 0.4997, 0.331, 0.5784], ["C", 0.6658, 0.6725, 0.5788], ["C", 0.8329, 0.0018, 0.5781], ["C", 0.6688, 0.1683, 0.5804], ["C", 0.831, 0.5025, 0.5769], ["C", 0.0026, 0.8362, 0.5781], ["C", 0.0009, 0.338, 0.5781], ["Si", 0.1664, 0.6663, 0.5379], ["Si", 0.3339, 0.9998, 0.5381], ["Si", 0.1665, 0.167, 0.5372], ["Si", 0.3337, 0.5006, 0.5371], ["Si", 0.4993, 0.833, 0.5382], ["Si", 0.5002, 0.3327, 0.5376], ["Si", 0.6664, 0.6683, 0.5378], ["Si", 0.8328, 1.0, 0.5376], ["Si", 0.6669, 0.1669, 0.5385], ["Si", 0.8328, 0.5, 0.5372], ["Si", 0.0007, 0.8338, 0.5374], ["Si", 0.9997, 0.3342, 0.5375], ["C", 0.1667, 0.5, 0.5241], ["C", 0.3333, 0.8333, 0.5241], ["C", 0.1667, 1.0, 0.5241], ["C", 0.3333, 0.3333, 0.5241], ["C", 0.5, 0.6667, 0.5241], ["C", 0.5, 0.1667, 0.5241], ["C", 0.6667, 0.5, 0.5241], ["C", 0.8333, 0.8333, 0.5241], ["C", 0.6667, 1.0, 0.5241], ["C", 0.8333, 0.3333, 0.5241], ["C", 0.0, 0.6667, 0.5241], ["C", 0.0, 0.1667, 0.5241], ["Si", 0.1667, 0.5, 0.4832], ["Si", 0.3333, 0.8333, 0.4832], ["Si", 0.1667, 1.0, 0.4832], ["Si", 0.3333, 0.3333, 0.4832], ["Si", 0.5, 0.6667, 0.4832], ["Si", 0.5, 0.1667, 0.4832], ["Si", 0.6667, 0.5, 0.4832], ["Si", 0.8333, 0.8333, 0.4832], ["Si", 0.6667, 1.0, 0.4832], ["Si", 0.8333, 0.3333, 0.4832], ["Si", 0.0, 0.6667, 0.4832], ["Si", 0.0, 0.1667, 0.4832], ["C", 0.1667, 0.6667, 0.4696], ["C", 0.3333, 0.0, 0.4696], ["C", 0.1667, 0.1667, 0.4696], ["C", 0.3333, 0.5, 0.4696], ["C", 0.5, 0.8333, 0.4696], ["C", 0.5, 0.3333, 0.4696], ["C", 0.6667, 0.6667, 0.4696], ["C", 0.8333, 0.0, 0.4696], ["C", 0.6667, 0.1667, 0.4696], ["C", 0.8333, 0.5, 0.4696], ["C", 0.0, 0.8333, 0.4696], ["C", 0.0, 0.3333, 0.4696], ["Si", 0.1667, 0.6667, 0.4288], ["Si", 0.3333, 0.0, 0.4288], ["Si", 0.1667, 0.1667, 0.4288], ["Si", 0.3333, 0.5, 0.4288], ["Si", 0.5, 0.8333, 0.4288], ["Si", 0.5, 0.3333, 0.4288], ["Si", 0.6667, 0.6667, 0.4288], ["Si", 0.8333, 0.0, 0.4288], ["Si", 0.6667, 0.1667, 0.4288], ["Si", 0.8333, 0.5, 0.4288], ["Si", 0.0, 0.8333, 0.4288], ["Si", 0.0, 0.3333, 0.4288], ["C", 1.0, 0.5, 0.4153], ["C", 0.1667, 0.8333, 0.4153], ["C", 0.0, 0.0, 0.4153], ["C", 0.1667, 0.3333, 0.4153], ["C", 0.3333, 0.6667, 0.4153], ["C", 0.3333, 0.1667, 0.4153], ["C", 0.5, 0.5, 0.4153], ["C", 0.6667, 0.8333, 0.4153], ["C", 0.5, 1.0, 0.4153], ["C", 0.6667, 0.3333, 0.4153], ["C", 0.8333, 0.6667, 0.4153], ["C", 0.8333, 0.1667, 0.4153], ["Si", 1.0, 0.5, 0.3744], ["Si", 0.1667, 0.8333, 0.3744], ["Si", 0.0, 0.0, 0.3744], ["Si", 0.1667, 0.3333, 0.3744], ["Si", 0.3333, 0.6667, 0.3744], ["Si", 0.3333, 0.1667, 0.3744], ["Si", 0.5, 0.5, 0.3744], ["Si", 0.6667, 0.8333, 0.3744], ["Si", 0.5, 1.0, 0.3744], ["Si", 0.6667, 0.3333, 0.3744], ["Si", 0.8333, 0.6667, 0.3744], ["Si", 0.8333, 0.1667, 0.3744], ["C", 0.1667, 0.6667, 0.3608], ["C", 0.3333, 0.0, 0.3608], ["C", 0.1667, 0.1667, 0.3608], ["C", 0.3333, 0.5, 0.3608], ["C", 0.5, 0.8333, 0.3608], ["C", 0.5, 0.3333, 0.3608], ["C", 0.6667, 0.6667, 0.3608], ["C", 0.8333, 0.0, 0.3608], ["C", 0.6667, 0.1667, 0.3608], ["C", 0.8333, 0.5, 0.3608], ["C", 0.0, 0.8333, 0.3608], ["C", 0.0, 0.3333, 0.3608], ["H", 0.1667, 0.6667, 0.3377], ["H", 0.3333, 0.0, 0.3377], ["H", 0.1667, 0.1667, 0.3377], ["H", 0.3333, 0.5, 0.3377], ["H", 0.5, 0.8333, 0.3377], ["H", 0.5, 0.3333, 0.3377], ["H", 0.6667, 0.6667, 0.3377], ["H", 0.8333, 0.0, 0.3377], ["H", 0.6667, 0.1667, 0.3377], ["H", 0.8333, 0.5, 0.3377], ["H", 0.0, 0.8333, 0.3377], ["H", 0.0, 0.3333, 0.3377], ["Si", 0.9993, 0.5064, 0.9996], ["Si", 0.1641, 0.8384, 0.9988], ["Si", 0.9991, 0.0058, 0.0015], ["Si", 0.1646, 0.3345, 0.0002], ["Si", 0.3374, 0.6729, 0.9987], ["Si", 0.3303, 0.168, 0.0008], ["Si", 0.5007, 0.5068, 0.9985], ["Si", 0.6716, 0.8402, 0.9994], ["Si", 0.506, 0.0102, 0.9978], ["Si", 0.67, 0.3396, 0.0007], ["Si", 0.837, 0.6713, 0.9996], ["Si", 0.8357, 0.1709, 0.0007], ["C", 0.1689, 0.6731, 0.0121], ["C", 0.3346, 0.002, 0.0125], ["C", 0.1663, 0.1701, 0.0148], ["C", 0.3328, 0.5034, 0.0128], ["C", 0.503, 0.8406, 0.0123], ["C", 0.4991, 0.3373, 0.0124], ["C", 0.6685, 0.6704, 0.0128], ["C", 0.8349, 0.0052, 0.0145], ["C", 0.6692, 0.1716, 0.0136], ["C", 0.8345, 0.5049, 0.0143], ["C", 0.0011, 0.8393, 0.0139], ["C", 0.0006, 0.3395, 0.0135], ["Si", 0.1673, 0.6681, 0.0537], ["Si", 0.3335, 0.9996, 0.0538], ["Si", 0.1666, 0.1672, 0.0549], ["Si", 0.3333, 0.5007, 0.0539], ["Si", 0.5004, 0.8349, 0.0535], ["Si", 0.4997, 0.3344, 0.0539], ["Si", 0.6669, 0.6671, 0.0538], ["Si", 0.8335, 0.0006, 0.0547], ["Si", 0.6669, 0.167, 0.0543], ["Si", 0.8336, 0.5008, 0.0545], ["Si", 0.0002, 0.8343, 0.0544], ["Si", 0.0, 0.3347, 0.0543], ["C", 0.1667, 0.5, 0.0679], ["C", 0.3333, 0.8333, 0.0679], ["C", 0.1667, 1.0, 0.0679], ["C", 0.3333, 0.3333, 0.0679], ["C", 0.5, 0.6667, 0.0679], ["C", 0.5, 0.1667, 0.0679], ["C", 0.6667, 0.5, 0.0679], ["C", 0.8333, 0.8333, 0.0679], ["C", 0.6667, 1.0, 0.0679], ["C", 0.8333, 0.3333, 0.0679], ["C", 0.0, 0.6667, 0.0679], ["C", 0.0, 0.1667, 0.0679], ["Si", 0.1667, 0.5, 0.1088], ["Si", 0.3333, 0.8333, 0.1088], ["Si", 0.1667, 1.0, 0.1088], ["Si", 0.3333, 0.3333, 0.1088], ["Si", 0.5, 0.6667, 0.1088], ["Si", 0.5, 0.1667, 0.1088], ["Si", 0.6667, 0.5, 0.1088], ["Si", 0.8333, 0.8333, 0.1088], ["Si", 0.6667, 1.0, 0.1088], ["Si", 0.8333, 0.3333, 0.1088], ["Si", 0.0, 0.6667, 0.1088], ["Si", 0.0, 0.1667, 0.1088], ["C", 0.1667, 0.6667, 0.1224], ["C", 0.3333, 0.0, 0.1224], ["C", 0.1667, 0.1667, 0.1224], ["C", 0.3333, 0.5, 0.1224], ["C", 0.5, 0.8333, 0.1224], ["C", 0.5, 0.3333, 0.1224], ["C", 0.6667, 0.6667, 0.1224], ["C", 0.8333, 0.0, 0.1224], ["C", 0.6667, 0.1667, 0.1224], ["C", 0.8333, 0.5, 0.1224], ["C", 0.0, 0.8333, 0.1224], ["C", 0.0, 0.3333, 0.1224], ["Si", 0.1667, 0.6667, 0.1632], ["Si", 0.3333, 0.0, 0.1632], ["Si", 0.1667, 0.1667, 0.1632], ["Si", 0.3333, 0.5, 0.1632], ["Si", 0.5, 0.8333, 0.1632], ["Si", 0.5, 0.3333, 0.1632], ["Si", 0.6667, 0.6667, 0.1632], ["Si", 0.8333, 0.0, 0.1632], ["Si", 0.6667, 0.1667, 0.1632], ["Si", 0.8333, 0.5, 0.1632], ["Si", 0.0, 0.8333, 0.1632], ["Si", 0.0, 0.3333, 0.1632], ["C", 1.0, 0.5, 0.1767], ["C", 0.1667, 0.8333, 0.1767], ["C", 0.0, 0.0, 0.1767], ["C", 0.1667, 0.3333, 0.1767], ["C", 0.3333, 0.6667, 0.1767], ["C", 0.3333, 0.1667, 0.1767], ["C", 0.5, 0.5, 0.1767], ["C", 0.6667, 0.8333, 0.1767], ["C", 0.5, 1.0, 0.1767], ["C", 0.6667, 0.3333, 0.1767], ["C", 0.8333, 0.6667, 0.1767], ["C", 0.8333, 0.1667, 0.1767], ["Si", 1.0, 0.5, 0.2176], ["Si", 0.1667, 0.8333, 0.2176], ["Si", 0.0, 0.0, 0.2176], ["Si", 0.1667, 0.3333, 0.2176], ["Si", 0.3333, 0.6667, 0.2176], ["Si", 0.3333, 0.1667, 0.2176], ["Si", 0.5, 0.5, 0.2176], ["Si", 0.6667, 0.8333, 0.2176], ["Si", 0.5, 1.0, 0.2176], ["Si", 0.6667, 0.3333, 0.2176], ["Si", 0.8333, 0.6667, 0.2176], ["Si", 0.8333, 0.1667, 0.2176], ["C", 0.1667, 0.6667, 0.2312], ["C", 0.3333, 0.0, 0.2312], ["C", 0.1667, 0.1667, 0.2312], ["C", 0.3333, 0.5, 0.2312], ["C", 0.5, 0.8333, 0.2312], ["C", 0.5, 0.3333, 0.2312], ["C", 0.6667, 0.6667, 0.2312], ["C", 0.8333, 0.0, 0.2312], ["C", 0.6667, 0.1667, 0.2312], ["C", 0.8333, 0.5, 0.2312], ["C", 0.0, 0.8333, 0.2312], ["C", 0.0, 0.3333, 0.2312], ["H", 0.1667, 0.6667, 0.2543], ["H", 0.3333, 0.0, 0.2543], ["H", 0.1667, 0.1667, 0.2543], ["H", 0.3333, 0.5, 0.2543], ["H", 0.5, 0.8333, 0.2543], ["H", 0.5, 0.3333, 0.2543], ["H", 0.6667, 0.6667, 0.2543], ["H", 0.8333, 0.0, 0.2543], ["H", 0.6667, 0.1667, 0.2543], ["H", 0.8333, 0.5, 0.2543], ["H", 0.0, 0.8333, 0.2543], ["H", 0.0, 0.3333, 0.2543], ["Ge", 0.9878, 0.6546, 0.9428], ["O", 0.9162, 0.8922, 0.7785], ["O", 0.3148, 0.16, 0.6265], ["Ge", 0.0388, 0.039, 0.7582], ["Ge", 0.315, 0.0116, 0.7475], ["Ge", 0.275, 0.1048, 0.8295], ["O", 0.6851, 0.8508, 0.9653], ["O", 0.1537, 0.9574, 0.6756], ["O", 0.7635, 0.61, 0.7525], ["O", 0.3108, 0.4568, 0.7804], ["Ge", 0.5697, 0.1794, 0.7935], ["O", 0.4717, 0.2142, 0.9199], ["O", 0.4529, 0.199, 0.817], ["O", 0.1564, 0.4581, 0.8702], ["O", 0.8917, 0.1597, 0.8591], ["O", 0.1404, 0.8449, 0.9625], ["O", 0.1926, 0.6679, 0.8205], ["Ge", 0.5358, 0.8012, 0.7178], ["O", 0.1701, 0.3429, 0.6255], ["O", 0.3149, 0.4919, 0.9181], ["Ge", 0.3454, 0.7283, 0.8438], ["Ge", 0.6319, 0.7156, 0.8417], ["O", 0.0009, 0.0064, 0.626], ["Ge", 0.8656, 0.0106, 0.8793], ["O", 0.6765, 0.344, 0.9657], ["O", 0.694, 0.9571, 0.7296], ["Be", 0.3395, 0.1955, 0.9342], ["Ge", 0.9902, 0.1743, 0.9459], ["O", 0.2473, 0.7631, 0.6841], ["O", 0.1936, 0.2086, 0.8218], ["Ge", 0.5471, 0.1915, 0.6962], ["O", 0.6333, 0.1149, 0.6775], ["O", 0.1652, 0.8369, 0.7413], ["Be", 0.1612, 0.7354, 0.891], ["O", 0.6899, 0.5149, 0.6724], ["Ge", 0.6107, 0.9588, 0.6553], ["O", 0.8362, 0.9982, 0.9168], ["O", 0.4964, 0.5159, 0.9631], ["O", 0.6715, 0.6866, 0.8064], ["O", 0.8707, 0.3899, 0.8597], ["O", 0.0203, 0.279, 0.9144], ["Ge", 0.002, 0.3451, 0.8505], ["Ge", 0.1475, 0.4655, 0.9086], ["O", 0.3894, 0.0632, 0.7128], ["O", 0.8434, 0.166, 0.9652], ["O", 0.7477, 0.704, 0.8664], ["O", 0.1255, 0.1926, 0.6702], ["Be", 0.1478, 0.0068, 0.9525], ["O", 0.0962, 0.5474, 0.7296], ["O", 0.296, 0.1024, 0.8667], ["O", 0.1782, 0.1058, 0.9222], ["O", 0.523, 0.0389, 0.9623], ["O", 0.8576, 0.676, 0.965], ["Ge", 0.1554, 0.0036, 0.8907], ["Ge", 0.6525, 0.4227, 0.7472], ["O", 0.1138, 0.4534, 0.6737], ["Ge", 0.246, 0.1283, 0.6614], ["O", 0.0065, 0.6879, 0.8619], ["O", 0.473, 0.8847, 0.8245], ["O", 0.0524, 0.3668, 0.8146], ["Ge", 0.215, 0.729, 0.7213], ["Ge", 0.6296, 0.0247, 0.8394], ["O", 0.3885, 0.4892, 0.6737], ["O", 0.6841, 0.3656, 0.628], ["O", 0.6821, 0.3479, 0.778], ["Ge", 0.1575, 0.3083, 0.7965], ["O", 0.2289, 0.3734, 0.7229], ["Ge", 0.4487, 0.6219, 0.9404], ["O", 0.5027, 0.9904, 0.6293], ["Ge", 0.8564, 0.0661, 0.7115], ["Ge", 0.0776, 0.7389, 0.826], ["O", 0.3021, 0.1426, 0.966], ["Ge", 0.2571, 0.4905, 0.6507], ["Ge", 0.8202, 0.7077, 0.7853], ["O", 0.4337, 0.2567, 0.6748], ["O", 0.9979, 0.5198, 0.9643], ["O", 0.0345, 0.1917, 0.7705], ["O", 0.6688, 0.8683, 0.6287], ["O", 0.9245, 0.6507, 0.8041], ["O", 0.1389, 0.8517, 0.9066], ["O", 0.0015, 0.9742, 0.8706], ["O", 0.6773, 0.3338, 0.717], ["O", 0.1471, 0.3131, 0.9651], ["O", 0.6689, 0.4267, 0.8744], ["Ge", 0.3801, 0.4696, 0.7452], ["O", 0.8344, 0.6736, 0.625], ["O", 0.1731, 0.8282, 0.6271], ["Ge", 0.7085, 0.2868, 0.8802], ["O", 0.5929, 0.1122, 0.8667], ["O", 0.9724, 0.5068, 0.6269], ["O", 0.5333, 0.8122, 0.6799], ["O", 0.4938, 0.4888, 0.6251], ["O", 0.6984, 0.1438, 0.81], ["O", 0.5759, 0.7439, 0.9169], ["Ge", 0.8257, 0.6005, 0.8778], ["Ge", 0.1253, 0.7885, 0.6631], ["O", 0.4638, 0.0458, 0.7684], ["O", 0.9599, 0.6431, 0.673], ["O", 0.8608, 0.1748, 0.6276], ["O", 0.0088, 0.0201, 0.9648], ["O", 0.8238, 0.0245, 0.6735], ["O", 0.7377, 0.2455, 0.9153], ["O", 0.7049, 0.9102, 0.8535], ["O", 0.3899, 0.7983, 0.7351], ["O", 0.8604, 0.6144, 0.9144], ["O", 0.5158, 0.6371, 0.7309], ["Be", 0.7012, 0.8642, 0.9331], ["O", 0.2243, 0.0971, 0.7613], ["Ge", 0.5987, 0.2015, 0.9409], ["Ge", 0.8306, 0.5332, 0.646], ["Ge", 0.0925, 0.4038, 0.7105], ["O", 0.9815, 0.0153, 0.7221], ["O", 0.4447, 0.633, 0.845], ["O", 0.9205, 0.2515, 0.714], ["O", 0.3211, 0.6436, 0.6281], ["Ge", 0.9674, 0.1207, 0.6479], ["O", 0.4694, 0.3698, 0.7432], ["Ge", 0.5175, 0.448, 0.6603], ["O", 0.1026, 0.6043, 0.9144], ["O", 0.3494, 0.6764, 0.9634], ["O", 0.1683, 0.9247, 0.8173], ["O", 0.303, 0.7766, 0.8756]]}, "structure_after_r2scan": {"lattice_angstrom": [[9.228, 5.328, 0.0], [-9.228, 5.328, 0.0], [0.0, 0.0, 46.293]], "sites_fractional": [["Si", 0.9916, 0.4976, 0.5925], ["Si", 0.1648, 0.8271, 0.592], ["Si", 0.998, 0.9952, 0.5901], ["Si", 0.1671, 0.3324, 0.59], ["Si", 0.3284, 0.6569, 0.5928], ["Si", 0.3279, 0.1618, 0.5913], ["Si", 0.5003, 0.4954, 0.5905], ["Si", 0.6634, 0.8345, 0.5929], ["Si", 0.4973, 0.9924, 0.594], ["Si", 0.6673, 0.3341, 0.5927], ["Si", 0.831, 0.6655, 0.5905], ["Si", 0.8387, 0.1657, 0.5926], ["C", 0.164, 0.661, 0.5791], ["C", 0.3326, 0.9964, 0.5795], ["C", 0.1639, 0.1638, 0.5775], ["C", 0.3342, 0.4971, 0.5776], ["C", 0.4945, 0.8273, 0.5792], ["C", 0.4979, 0.3273, 0.5784], ["C", 0.6645, 0.6676, 0.5787], ["C", 0.8317, 0.9975, 0.5782], ["C", 0.6669, 0.1634, 0.5811], ["C", 0.8294, 0.4981, 0.5772], ["C", 0.0005, 0.8307, 0.578], ["C", 0.9994, 0.3338, 0.5786], ["Si", 0.1661, 0.6654, 0.538], ["Si", 0.3336, 0.9992, 0.5381], ["Si", 0.1662, 0.1662, 0.5371], ["Si", 0.3336, 0.5, 0.5372], ["Si", 0.4986, 0.8318, 0.5381], ["Si", 0.4998, 0.332, 0.5376], ["Si", 0.6661, 0.6674, 0.5377], ["Si", 0.8327, 0.9995, 0.5375], ["Si", 0.6668, 0.1661, 0.5386], ["Si", 0.8326, 0.4995, 0.5373], ["Si", 0.0003, 0.8328, 0.5373], ["Si", 0.9995, 0.3336, 0.5377], ["C", 0.1667, 0.5, 0.5241], ["C", 0.3333, 0.8333, 0.5241], ["C", 0.1667, 1.0, 0.5241], ["C", 0.3333, 0.3333, 0.5241], ["C", 0.5, 0.6667, 0.5241], ["C", 0.5, 0.1667, 0.5241], ["C", 0.6667, 0.5, 0.5241], ["C", 0.8333, 0.8333, 0.5241], ["C", 0.6667, 1.0, 0.5241], ["C", 0.8333, 0.3333, 0.5241], ["C", 0.0, 0.6667, 0.5241], ["C", 0.0, 0.1667, 0.5241], ["Si", 0.1667, 0.5, 0.4832], ["Si", 0.3333, 0.8333, 0.4832], ["Si", 0.1667, 1.0, 0.4832], ["Si", 0.3333, 0.3333, 0.4832], ["Si", 0.5, 0.6667, 0.4832], ["Si", 0.5, 0.1667, 0.4832], ["Si", 0.6667, 0.5, 0.4832], ["Si", 0.8333, 0.8333, 0.4832], ["Si", 0.6667, 1.0, 0.4832], ["Si", 0.8333, 0.3333, 0.4832], ["Si", 0.0, 0.6667, 0.4832], ["Si", 0.0, 0.1667, 0.4832], ["C", 0.1667, 0.6667, 0.4696], ["C", 0.3333, 0.0, 0.4696], ["C", 0.1667, 0.1667, 0.4696], ["C", 0.3333, 0.5, 0.4696], ["C", 0.5, 0.8333, 0.4696], ["C", 0.5, 0.3333, 0.4696], ["C", 0.6667, 0.6667, 0.4696], ["C", 0.8333, 0.0, 0.4696], ["C", 0.6667, 0.1667, 0.4696], ["C", 0.8333, 0.5, 0.4696], ["C", 0.0, 0.8333, 0.4696], ["C", 0.0, 0.3333, 0.4696], ["Si", 0.1667, 0.6667, 0.4288], ["Si", 0.3333, 0.0, 0.4288], ["Si", 0.1667, 0.1667, 0.4288], ["Si", 0.3333, 0.5, 0.4288], ["Si", 0.5, 0.8333, 0.4288], ["Si", 0.5, 0.3333, 0.4288], ["Si", 0.6667, 0.6667, 0.4288], ["Si", 0.8333, 0.0, 0.4288], ["Si", 0.6667, 0.1667, 0.4288], ["Si", 0.8333, 0.5, 0.4288], ["Si", 0.0, 0.8333, 0.4288], ["Si", 0.0, 0.3333, 0.4288], ["C", 1.0, 0.5, 0.4153], ["C", 0.1667, 0.8333, 0.4153], ["C", 0.0, 0.0, 0.4153], ["C", 0.1667, 0.3333, 0.4153], ["C", 0.3333, 0.6667, 0.4153], ["C", 0.3333, 0.1667, 0.4153], ["C", 0.5, 0.5, 0.4153], ["C", 0.6667, 0.8333, 0.4153], ["C", 0.5, 1.0, 0.4153], ["C", 0.6667, 0.3333, 0.4153], ["C", 0.8333, 0.6667, 0.4153], ["C", 0.8333, 0.1667, 0.4153], ["Si", 1.0, 0.5, 0.3744], ["Si", 0.1667, 0.8333, 0.3744], ["Si", 0.0, 0.0, 0.3744], ["Si", 0.1667, 0.3333, 0.3744], ["Si", 0.3333, 0.6667, 0.3744], ["Si", 0.3333, 0.1667, 0.3744], ["Si", 0.5, 0.5, 0.3744], ["Si", 0.6667, 0.8333, 0.3744], ["Si", 0.5, 1.0, 0.3744], ["Si", 0.6667, 0.3333, 0.3744], ["Si", 0.8333, 0.6667, 0.3744], ["Si", 0.8333, 0.1667, 0.3744], ["C", 0.1667, 0.6667, 0.3608], ["C", 0.3333, 0.0, 0.3608], ["C", 0.1667, 0.1667, 0.3608], ["C", 0.3333, 0.5, 0.3608], ["C", 0.5, 0.8333, 0.3608], ["C", 0.5, 0.3333, 0.3608], ["C", 0.6667, 0.6667, 0.3608], ["C", 0.8333, 0.0, 0.3608], ["C", 0.6667, 0.1667, 0.3608], ["C", 0.8333, 0.5, 0.3608], ["C", 0.0, 0.8333, 0.3608], ["C", 0.0, 0.3333, 0.3608], ["H", 0.1667, 0.6667, 0.3377], ["H", 0.3333, 0.0, 0.3377], ["H", 0.1667, 0.1667, 0.3377], ["H", 0.3333, 0.5, 0.3377], ["H", 0.5, 0.8333, 0.3377], ["H", 0.5, 0.3333, 0.3377], ["H", 0.6667, 0.6667, 0.3377], ["H", 0.8333, 0.0, 0.3377], ["H", 0.6667, 0.1667, 0.3377], ["H", 0.8333, 0.5, 0.3377], ["H", 0.0, 0.8333, 0.3377], ["H", 0.0, 0.3333, 0.3377], ["Si", 0.0008, 0.5082, 0.9989], ["Si", 0.1652, 0.8369, 1.0], ["Si", 0.9994, 0.0029, 0.0025], ["Si", 0.1655, 0.3347, 0.0012], ["Si", 0.3368, 0.6667, 0.9984], ["Si", 0.3318, 0.1676, 0.0006], ["Si", 0.5021, 0.5026, 0.0001], ["Si", 0.6696, 0.8369, 0.9991], ["Si", 0.5051, 0.0059, 0.9986], ["Si", 0.6698, 0.3361, 0.0005], ["Si", 0.8349, 0.671, 0.9998], ["Si", 0.8351, 0.1689, 0.0014], ["C", 0.1704, 0.6712, 0.0121], ["C", 0.3353, 0.0017, 0.0128], ["C", 0.1671, 0.1689, 0.0148], ["C", 0.3339, 0.5007, 0.0135], ["C", 0.5011, 0.8363, 0.0121], ["C", 0.5005, 0.3342, 0.0129], ["C", 0.6683, 0.6695, 0.0133], ["C", 0.8341, 0.0023, 0.0145], ["C", 0.669, 0.1691, 0.0139], ["C", 0.8342, 0.504, 0.0135], ["C", 0.0002, 0.8365, 0.0144], ["C", 0.0003, 0.3397, 0.0134], ["Si", 0.1677, 0.6676, 0.0537], ["Si", 0.3337, 0.9997, 0.054], ["Si", 0.1669, 0.1671, 0.055], ["Si", 0.3333, 0.5001, 0.0542], ["Si", 0.4999, 0.8338, 0.0535], ["Si", 0.4999, 0.3333, 0.0541], ["Si", 0.6672, 0.6672, 0.054], ["Si", 0.8331, 0.9999, 0.0548], ["Si", 0.667, 0.1667, 0.0544], ["Si", 0.8334, 0.5006, 0.0542], ["Si", 0.9997, 0.8337, 0.0547], ["Si", 0.9998, 0.3351, 0.0543], ["C", 0.1667, 0.5, 0.0679], ["C", 0.3333, 0.8333, 0.0679], ["C", 0.1667, 1.0, 0.0679], ["C", 0.3333, 0.3333, 0.0679], ["C", 0.5, 0.6667, 0.0679], ["C", 0.5, 0.1667, 0.0679], ["C", 0.6667, 0.5, 0.0679], ["C", 0.8333, 0.8333, 0.0679], ["C", 0.6667, 1.0, 0.0679], ["C", 0.8333, 0.3333, 0.0679], ["C", 0.0, 0.6667, 0.0679], ["C", 0.0, 0.1667, 0.0679], ["Si", 0.1667, 0.5, 0.1088], ["Si", 0.3333, 0.8333, 0.1088], ["Si", 0.1667, 1.0, 0.1088], ["Si", 0.3333, 0.3333, 0.1088], ["Si", 0.5, 0.6667, 0.1088], ["Si", 0.5, 0.1667, 0.1088], ["Si", 0.6667, 0.5, 0.1088], ["Si", 0.8333, 0.8333, 0.1088], ["Si", 0.6667, 1.0, 0.1088], ["Si", 0.8333, 0.3333, 0.1088], ["Si", 0.0, 0.6667, 0.1088], ["Si", 0.0, 0.1667, 0.1088], ["C", 0.1667, 0.6667, 0.1224], ["C", 0.3333, 0.0, 0.1224], ["C", 0.1667, 0.1667, 0.1224], ["C", 0.3333, 0.5, 0.1224], ["C", 0.5, 0.8333, 0.1224], ["C", 0.5, 0.3333, 0.1224], ["C", 0.6667, 0.6667, 0.1224], ["C", 0.8333, 0.0, 0.1224], ["C", 0.6667, 0.1667, 0.1224], ["C", 0.8333, 0.5, 0.1224], ["C", 0.0, 0.8333, 0.1224], ["C", 0.0, 0.3333, 0.1224], ["Si", 0.1667, 0.6667, 0.1632], ["Si", 0.3333, 0.0, 0.1632], ["Si", 0.1667, 0.1667, 0.1632], ["Si", 0.3333, 0.5, 0.1632], ["Si", 0.5, 0.8333, 0.1632], ["Si", 0.5, 0.3333, 0.1632], ["Si", 0.6667, 0.6667, 0.1632], ["Si", 0.8333, 0.0, 0.1632], ["Si", 0.6667, 0.1667, 0.1632], ["Si", 0.8333, 0.5, 0.1632], ["Si", 0.0, 0.8333, 0.1632], ["Si", 0.0, 0.3333, 0.1632], ["C", 1.0, 0.5, 0.1767], ["C", 0.1667, 0.8333, 0.1767], ["C", 0.0, 0.0, 0.1767], ["C", 0.1667, 0.3333, 0.1767], ["C", 0.3333, 0.6667, 0.1767], ["C", 0.3333, 0.1667, 0.1767], ["C", 0.5, 0.5, 0.1767], ["C", 0.6667, 0.8333, 0.1767], ["C", 0.5, 1.0, 0.1767], ["C", 0.6667, 0.3333, 0.1767], ["C", 0.8333, 0.6667, 0.1767], ["C", 0.8333, 0.1667, 0.1767], ["Si", 1.0, 0.5, 0.2176], ["Si", 0.1667, 0.8333, 0.2176], ["Si", 0.0, 0.0, 0.2176], ["Si", 0.1667, 0.3333, 0.2176], ["Si", 0.3333, 0.6667, 0.2176], ["Si", 0.3333, 0.1667, 0.2176], ["Si", 0.5, 0.5, 0.2176], ["Si", 0.6667, 0.8333, 0.2176], ["Si", 0.5, 1.0, 0.2176], ["Si", 0.6667, 0.3333, 0.2176], ["Si", 0.8333, 0.6667, 0.2176], ["Si", 0.8333, 0.1667, 0.2176], ["C", 0.1667, 0.6667, 0.2312], ["C", 0.3333, 0.0, 0.2312], ["C", 0.1667, 0.1667, 0.2312], ["C", 0.3333, 0.5, 0.2312], ["C", 0.5, 0.8333, 0.2312], ["C", 0.5, 0.3333, 0.2312], ["C", 0.6667, 0.6667, 0.2312], ["C", 0.8333, 0.0, 0.2312], ["C", 0.6667, 0.1667, 0.2312], ["C", 0.8333, 0.5, 0.2312], ["C", 0.0, 0.8333, 0.2312], ["C", 0.0, 0.3333, 0.2312], ["H", 0.1667, 0.6667, 0.2543], ["H", 0.3333, 0.0, 0.2543], ["H", 0.1667, 0.1667, 0.2543], ["H", 0.3333, 0.5, 0.2543], ["H", 0.5, 0.8333, 0.2543], ["H", 0.5, 0.3333, 0.2543], ["H", 0.6667, 0.6667, 0.2543], ["H", 0.8333, 0.0, 0.2543], ["H", 0.6667, 0.1667, 0.2543], ["H", 0.8333, 0.5, 0.2543], ["H", 0.0, 0.8333, 0.2543], ["H", 0.0, 0.3333, 0.2543], ["Ge", 0.976, 0.6563, 0.9431], ["O", 0.9105, 0.8404, 0.7782], ["O", 0.3177, 0.1614, 0.6267], ["Ge", 0.0304, 0.9876, 0.7575], ["Ge", 0.3082, 0.9669, 0.7467], ["Ge", 0.2651, 0.0366, 0.8306], ["O", 0.6808, 0.8436, 0.965], ["O", 0.1604, 0.9453, 0.6764], ["O", 0.753, 0.5592, 0.7526], ["O", 0.3182, 0.4051, 0.7803], ["Ge", 0.5569, 0.1223, 0.7939], ["O", 0.4788, 0.1901, 0.919], ["O", 0.4486, 0.1272, 0.8216], ["O", 0.1832, 0.3804, 0.8682], ["O", 0.9247, 0.0935, 0.8543], ["O", 0.1399, 0.8461, 0.9645], ["O", 0.1806, 0.611, 0.8237], ["Ge", 0.5263, 0.762, 0.7165], ["O", 0.1708, 0.3318, 0.6255], ["O", 0.3295, 0.4343, 0.9198], ["Ge", 0.3379, 0.6812, 0.8453], ["Ge", 0.6227, 0.6623, 0.8415], ["O", 1.0, 0.9932, 0.6258], ["Ge", 0.857, 0.9532, 0.8793], ["O", 0.6773, 0.3341, 0.9654], ["O", 0.6837, 0.9177, 0.7288], ["Be", 0.3422, 0.162, 0.9325], ["Ge", 0.9941, 0.1673, 0.9496], ["O", 0.2395, 0.738, 0.6826], ["O", 0.2034, 0.1565, 0.822], ["Ge", 0.5397, 0.1605, 0.6952], ["O", 0.6267, 0.0821, 0.6774], ["O", 0.1559, 0.7959, 0.7399], ["Be", 0.1785, 0.6671, 0.8986], ["O", 0.6851, 0.4953, 0.6732], ["Ge", 0.5936, 0.9288, 0.6544], ["O", 0.8057, 0.9551, 0.9138], ["O", 0.5032, 0.5038, 0.965], ["O", 0.6726, 0.6322, 0.8074], ["O", 0.9003, 0.3329, 0.8622], ["O", 0.0323, 0.2162, 0.9137], ["Ge", 0.0212, 0.2815, 0.8499], ["Ge", 0.1659, 0.3995, 0.9057], ["O", 0.3902, 0.029, 0.7132], ["O", 0.8435, 0.1613, 0.9657], ["O", 0.7081, 0.6331, 0.87], ["O", 0.1152, 0.1709, 0.6704], ["Be", 0.1508, 0.9976, 0.9546], ["O", 0.0832, 0.5082, 0.7287], ["O", 0.2704, 0.0057, 0.8677], ["O", 0.1828, 0.0465, 0.9216], ["O", 0.5224, 0.0285, 0.9632], ["O", 0.8512, 0.6818, 0.9644], ["Ge", 0.1367, 0.9221, 0.8936], ["Ge", 0.6419, 0.374, 0.7468], ["O", 0.117, 0.4356, 0.6744], ["Ge", 0.2401, 0.1131, 0.6608], ["O", 0.9826, 0.6426, 0.8603], ["O", 0.4572, 0.8426, 0.8265], ["O", 0.0667, 0.3197, 0.8139], ["Ge", 0.2012, 0.6873, 0.719], ["Ge", 0.6256, 0.9723, 0.8388], ["O", 0.3811, 0.4566, 0.6735], ["O", 0.6768, 0.3582, 0.6281], ["O", 0.6569, 0.2927, 0.7783], ["Ge", 0.1658, 0.2546, 0.7959], ["O", 0.2205, 0.3368, 0.7237], ["Ge", 0.438, 0.5874, 0.9414], ["O", 0.4918, 0.9729, 0.6295], ["Ge", 0.8486, 0.0264, 0.7111], ["Ge", 0.063, 0.6802, 0.8259], ["O", 0.3033, 0.1437, 0.9655], ["Ge", 0.2593, 0.4764, 0.6504], ["Ge", 0.8172, 0.6559, 0.7849], ["O", 0.4308, 0.2314, 0.6752], ["O", 0.0036, 0.5325, 0.9636], ["O", 0.0308, 0.1386, 0.7718], ["O", 0.6656, 0.8566, 0.6282], ["O", 0.9236, 0.5934, 0.8008], ["O", 0.1172, 0.7657, 0.9121], ["O", 0.9727, 0.8821, 0.8771], ["O", 0.6755, 0.2958, 0.7164], ["O", 0.1463, 0.3161, 0.966], ["O", 0.6852, 0.3719, 0.8708], ["Ge", 0.3781, 0.4309, 0.744], ["O", 0.83, 0.6654, 0.6255], ["O", 0.1704, 0.8238, 0.627], ["Ge", 0.7344, 0.2438, 0.8808], ["O", 0.6271, 0.0628, 0.8696], ["O", 0.9679, 0.4984, 0.6275], ["O", 0.5217, 0.7788, 0.6787], ["O", 0.4962, 0.4877, 0.6255], ["O", 0.6899, 0.0886, 0.8089], ["O", 0.5537, 0.714, 0.9175], ["Ge", 0.8133, 0.5533, 0.8786], ["Ge", 0.1222, 0.7752, 0.6626], ["O", 0.4469, 0.9878, 0.7694], ["O", 0.9549, 0.6367, 0.6734], ["O", 0.8612, 0.1651, 0.6284], ["O", 0.0111, 0.0171, 0.9652], ["O", 0.8174, 0.993, 0.6733], ["O", 0.7482, 0.2198, 0.9176], ["O", 0.7021, 0.8579, 0.8508], ["O", 0.3747, 0.7492, 0.7333], ["O", 0.8455, 0.5641, 0.9153], ["O", 0.5128, 0.6013, 0.7307], ["Be", 0.6797, 0.839, 0.9325], ["O", 0.2174, 0.0515, 0.7608], ["Ge", 0.6064, 0.1881, 0.9414], ["Ge", 0.827, 0.5249, 0.6462], ["Ge", 0.0864, 0.367, 0.7098], ["O", 0.9682, 0.9685, 0.722], ["O", 0.4366, 0.5874, 0.8428], ["O", 0.9171, 0.2126, 0.7147], ["O", 0.318, 0.6326, 0.6287], ["Ge", 0.9569, 0.098, 0.648], ["O", 0.4626, 0.3273, 0.7402], ["Ge", 0.5152, 0.4235, 0.659], ["O", 0.1075, 0.5194, 0.9119], ["O", 0.342, 0.651, 0.9632], ["O", 0.1539, 0.8646, 0.8155], ["O", 0.3035, 0.7304, 0.8779]]}, "definitions": "The barrier for holes is the channel's valence edge less the insulator's, and that for electrons is the insulator's conduction edge less the channel's. By our own rule, the glass's valence edge passes over one filled level for every 20 anions, which in oxides usually puts it 0.2 to 0.7 eV under the highest, and with nitrogen can put it further. Its conduction edge passes over up to as many empty levels that are spread over fewer than ten atoms.", "run_times": ["r²SCAN and HSE06 on the channel's crystal (8 atoms): 8 s on 16 vCPUs (Intel Xeon).", "melt, quench and vibrations of the glass with PET-MAD, 6 runs (116 atoms): 1,809 to 2,325 s each on 4 vCPUs (AMD EPYC).", "r²SCAN relaxation of the glass in the DFT code, 6 runs (116 atoms): 219 to 314 s each on 16 vCPUs (Intel Xeon).", "levels of the glass in the DFT code, once with HSE06 and twice with dielectric-dependent PBE0, 6 runs (116 atoms): 659 to 885 s each on 16 vCPUs (Intel Xeon).", "melt and quench of the insulator on the channel with PET-MAD, 10 runs (290 atoms): 840 to 2,121 s each on 16 vCPUs (AMD EPYC, Intel Xeon).", "r²SCAN relaxation of the stack in the DFT code, 10 runs (386 atoms): 261 to 732 s each on 16 vCPUs (Intel Xeon)."]}